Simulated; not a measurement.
{"formula": "Sr4In3", "space_group": "R-3", "property": "optical response and colour of a metal", "method": {"name": "r²SCAN", "program": "dft", "known_error": "In our tests on 21 metals, its reflectance near 633 nm missed the measured one by 4 percentage points in the median, but by 19 to 28 in copper, TiN and AuAl₂, and in an earlier test by 38 in VN."}, "notes": ["The spectrum is that of independent particles, without local fields or spin–orbit coupling. The free electrons' damping isn't calculated, but taken as 0.1 eV. The transitions between bands are smeared by 0.1 eV, and their lifetimes, which would smooth peaks and dips, are left out.", "A reflectance is a flat surface's at normal incidence, and the colour is that of its mirror reflection in daylight. They and ε are means over polarisations. The film is free-standing and has that mean ε, and the sunlight is AM1.5G. The sphere is far smaller than the wavelength, and a value for a range is a mean over photon energy.", "The lowest plasmon is taken as the first energy at which ε₁ rises through zero with an ε₂ under 2, or under 5 if that zero is sharp. The strongest peak of energy loss can lie far higher. Over 8 eV ε₁ often grazes zero, so the plasmon can be many eV wide, and another zero could have counted. Its energy hasn't been tested against measurement."], "values": {"unscreened_plasma_energy_of_free_electrons_eV": 2.24, "least_unscreened_plasma_energy_over_polarisations_eV": 2.17, "polarisation_of_plasmon_and_onset": "none, as they are those of the mean ε", "lowest_plasmon_eV": 9.95, "interband_onset_eV": null, "reflectance_percent": {"450 nm": 52, "550 nm": 56, "633 nm": 59, "650 nm": 60}, "permittivity_at_633_nm": {"ε1": -6.5, "ε2": 11}, "interband_ε2": {"0.5 eV": 81, "0.75 eV": 66, "1 eV": 40, "1.25 eV": 25, "1.5 eV": 17, "2 eV": 11, "3 eV": 5.9, "5 eV": 3.8}, "plasmonic_quality_−ε1/ε2_at_633_nm": 0.6, "colour_CIELAB": {"L*": 80, "a*": 1, "b*": 5, "C*": 5}, "sunlight_absorbed_by_an_opaque_piece_percent": 37, "daylight_through_a_10_nm_film_percent": 40, "width_of_hyperbolic_range_eV": 0.0, "absorption_of_a_small_sphere_in_water_um2_per_um3": {"400 to 700 nm": 33, "700 to 1350 nm": 6.0}, "mean_interband_ε2_from_800_to_2500_nm": 44}, "structure": {"cell": {"a": 15.541, "c": 7.072}, "sites": [["Sr", "3a", 0, 0, 0], ["Sr", "3b", 0, 0, 0.5], ["Sr", "18f", 0.053, 0.2558, 0.1651], ["In", "18f", 0.046, 0.2188, 0.6707]], "relaxed_in": "r²SCAN", "starting_structure": "a calculated one from the Alexandria database"}, "ground_state": {"method": "r²SCAN", "program": "dft", "energy_above_hull_meV_per_atom": 46, "magnetic_order": "none"}, "notes_on_the_results": {"notes": ["The free electrons' plasma energy is 2.24 eV (2.2 across c and 2.4 along c). The mean ε₁ first rises through zero at 0.28 eV, but with an ε₂ of 93 that is too damped to count as a plasmon. The lowest zero that is sharp, or has little loss, is the plasmon at 9.95 eV.", "The mean ε₂ of the transitions between bands is already over 1 at 0.3 eV, the lowest energy that is looked at, so no onset is given. A clear window, in which it stays under 1 just above the plasmon, is looked for only where the plasmon lies under 5 eV.", "At 633 nm, depending on the polarisation, it reflects 57% across c and 62% along c, a contrast of 5 points.", "The absorption of a small sphere of it in water has no strong, clear peak between 0.5 and 5 eV, but rises to 116 μm² per μm³ by 5 eV. The sphere's plasmon needs ε₁ near −3.5 and a small ε₂."]}, "run_times": {"this_property": ["r²SCAN single point with independent-particle optics (14 atoms, 135 k-points, 250 bands, k·p interpolation between the k-points): 57 s on 16 vCPUs (AMD EPYC)."]}}